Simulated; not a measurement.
{"formula": "Rh2BiSb", "space_group": "P2_1/c", "property": "plasma frequency and Fermi velocity", "method": {"name": "r²SCAN", "program": "The DFT code and BoltzTraP2 26.3.1", "known_error": "In our tests on 28 metals, its plasma frequencies missed the measured ones by 13% in the median and were mostly too high, most of all in the magnets Fe and FeSn, at 1.7 and 2.6 times the measured."}, "notes": ["BoltzTraP2 interpolated the bands from 3598 irreducible k-points. The sums over the Fermi surface are at 300 K, without spin–orbit coupling. The plasma frequency is Drude's, unscreened. All electrons are taken to have one mean free path λ, which isn't calculated. Correlations that make electrons heavier are left out."], "structure": {"cell": {"a": 8.092, "b": 6.997, "c": 5.665, "beta": 90.02}, "sites": [["Rh", "4e", 0.1097, 0.2347, 0.0037], ["Rh", "4e", 0.3593, 0.7378, 0.4946], ["Bi", "4e", 0.3746, 0.0878, 0.2644], ["Sb", "4e", 0.1248, 0.5776, 0.2309]], "relaxed_in": "r²SCAN", "starting_structure": "a calculated one from the Alexandria database"}, "values": {"plasma_frequency_eV": 4.12, "rms_fermi_velocity_1e5_m_per_s": 5.47, "resistivity_times_mean_free_path_1e-16_ohm_m2": 17.1, "lowest_plasma_frequency_eV": 3.69, "highest_plasma_frequency_eV": 4.55, "resistivity_times_mean_free_path_along_best_axis_1e-16_ohm_m2": 13.7, "resistivity_times_mean_free_path_along_worst_axis_1e-16_ohm_m2": 22.3}, "ground_state": {"method": "r²SCAN", "program": "dft", "energy_above_hull_meV_per_atom": 2, "magnetic_order": "none"}, "notes_on_the_results": {"notes": ["The plasma frequency is 4.55 eV at 7° from a, 4.06 along b and 3.69 at 7° from the normal to the ab plane, with a root mean square of 4.12. On their own k-mesh, these sums have 0.43 states per eV and atom at the Fermi level.", "The resistivity times λ is 13.7 × 10⁻¹⁶ Ω m² at 6° from a, 17.3 along b and 22.3 at 6° from the normal to the ab plane, with a harmonic mean of 17.1."]}, "run_times": {"this_property": ["r²SCAN single point with band energies, 14 runs (16 atoms, 144 k-points): from 13 s (bands at 74 k-points) to 61 s (bands at 719 k-points) on 16 vCPUs, summing to 11 min.", "BoltzTraP2, band interpolation and Boltzmann transport, 4 runs (16 atoms, 8 bands): from 3 s (74 irreducible k-points) to 10 s (1,356 irreducible k-points) on 4 vCPUs (AMD EPYC), summing to 22 s.", "BoltzTraP2, band interpolation and Boltzmann transport (16 atoms, 8 bands, 3,598 irreducible k-points): 31 s on 32 vCPUs (Intel Xeon).", "Together these used 3.2 vCPU-hours."]}}